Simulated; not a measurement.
{"title": "Diffusion of Os through V₂AlC, by Al vacancies", "series": ["Guests in V₂AlC, on the Al site", "Os in conducting carbides, on a metal's site"], "method": "Plane-wave PAW DFT in our DFT code, in a neutral periodic cell of the ideal crystal, of fixed size, at 0 K, with no zero-point energy or spin–orbit coupling. The learned potential PET-OMat-S 1.0 proposed starting structures, and gives none of the values. r²SCAN relaxed them with quicker settings: a 2×2×2 k-mesh, a smearing of 0.2 eV, coarser grids, larger cores for a host's late metals, and plane waves that fade out around 390 eV. r²SCAN's energies are single points at those structures, on a 6×6×5 mesh (interpolated from a coarser one) with that cutoff at 570 eV and a search for lower electronic and magnetic states, and are extrapolated from a smearing of 0.1 eV to none. PBEsol, RPBE and optB86b-vdW gave single points on the coarse mesh, with spin only where r²SCAN has moments and with those structures stretched to each one's own lattice, and take r²SCAN's correction for the mesh.", "search": "The potential found 10 forms and tried 37 paths between them. r²SCAN then made 13 relaxations, screened the saddles that could matter by single points, and made 4 climbing-image elastic bands, from bent starts. No saddle's vibrations were calculated. The search allows one vacancy, within 5.7 Å of the guest, and at most one host atom on a wrong site, so it leaves out clusters of vacancies. This is diffusion through the perfect lattice, while in a real film grain boundaries are often much faster.", "definitions": "The migration barrier is the highest saddle of the lowest path found on which the guest can travel without end, over the defect's lowest form. The pair has to travel as a whole, so the vacancy must also get round the guest, or leave it and come back. A binding energy is positive where the two attract. The activation energies are the highest saddle over the lone guest on its site, with and without the cost of making the vacancy, and hold at low temperature while few guests are paired. But where a vacancy costs less than the binding energy, most guests on these sites are paired in equilibrium, so the one with equilibrium vacancies counts from the pair, and equals the migration barrier. Clusters aren't allowed for. A guest that prefers another sort of site has to pay that difference too. A removed host atom joins its own pure element (body-centred cubic V; face-centred cubic Al; diamond), so energies for different sites aren't for one equilibrium. A relaxation volume is by how much the defect would swell the crystal at a fixed shape (which the bulk modulus also assumes), and directions are on the conventional cell's three axes.", "known_errors": "Against measurements, the main method's activation energies with equilibrium vacancies, taken at a pure element's chemical potential or midway between the two and not at these records' narrower limits, were 51% off on average (2.25 eV, and at worst 101% too high, for Mo in MoSi₂) for 10 cases in TiC, ZrC, NbC, NiAl, MoSi₂, TiSi₂, CoSi₂ and TiN, and 9 were too high. That misses our mark for the values. The other functionals erred alike. The cell's size and the search's limits explain a part. The rest, which wasn't tested, is probably that real samples are off stoichiometry, and diffuse by clusters of defects or along boundaries. So diffusion in a real film may be many decades faster. The barrier wasn't checked apart from the other terms. In tests, a final mesh 1.6 times as dense moved 9 barriers by 0.01 eV on average (0.4% of their size, and 0.03 eV at most), and 21 vacancies' formation energies by 0.03 eV on average (1.4% of their size, and 0.13 eV at most). Cells of twice the size moved 14 barriers by 0.09 eV on average (3.0% of their size, and 0.39 eV at most), and 12 vacancies' formation energies by 0.07 eV on average (2.3% of their size, and 0.29 eV at most). VASP in our DFT code's place moved 7 barriers by 0.01 eV on average (0.3% of their size, and 0.02 eV at most), and 4 vacancies' formation energies by 0.01 eV on average (0.3% of their size, and 0.02 eV at most). The search can miss a lower path or form. Of 53 routes that a test searched again, twice as hard and with other potentials, 4 ended with a saddle or a resting form over 0.1 eV lower, and 2 with one that much higher, by up to 23% of the barrier. Binding energies are less sure in proportion. The denser mesh moved 7 of them by 0.03 eV on average (9% of their size, and 0.06 eV at most), and the larger cells moved 10 by 0.04 eV (10%, and 0.14 eV at most).", "host": {"name": "V₂AlC", "structure": "layered MAX phase", "space_group": "P6_3/mmc (194)", "r²SCAN lattice constants, Å": [2.886, 2.886, 13.119], "r²SCAN bulk modulus, GPa": 185, "supercell": "128 sites, at least 11.54 Å from their images", "formation energy, eV per atom": {"r²SCAN": -0.62, "PBEsol": -0.58, "RPBE": -0.56, "optB86b-vdW": -0.57}}, "values": {"migration barrier, eV": {"r²SCAN": 1.4, "PBEsol": 1.34, "RPBE": 1.24, "optB86b-vdW": 1.26}, "vacancy's formation energy, eV": {"against pure Al": {"r²SCAN": 2.98, "PBEsol": 2.94, "RPBE": 2.66, "optB86b-vdW": 2.86}}, "activation energy with equilibrium vacancies, eV": {"against pure Al": {"r²SCAN": 4.36, "PBEsol": 4.31, "RPBE": 3.93, "optB86b-vdW": 4.14}}, "binding energy of the lowest pair, eV": {"r²SCAN": 0.03, "PBEsol": -0.03, "RPBE": -0.03, "optB86b-vdW": -0.02}, "activation energy at a fixed concentration of vacancies, eV": {"r²SCAN": 1.38, "PBEsol": 1.37, "RPBE": 1.27, "optB86b-vdW": 1.28}, "r²SCAN binding energy of a pair 5.0 Å apart, eV": -0.02, "the path's highest hop that moves the guest": {"in which": "the guest moves 2.99 Å", "its top over the lowest pair, eV": {"r²SCAN": 1.4, "PBEsol": 1.34, "RPBE": 1.24, "optB86b-vdW": 1.26}}, "directions": "That barrier is for travel within the (0 0 1) plane or any equivalent. No way in all three dimensions was established. A vacancy that goes further than 5.7 Å from the guest wasn't tried, and might open more directions at that barrier.", "agreement": "r²SCAN, PBEsol, RPBE and optB86b-vdW put the migration barrier from 1.24 to 1.40 eV, a spread of 11% of r²SCAN's value."}, "rates": {"about": "Each is log₁₀ of a rate in s⁻¹, as ν exp(−E/kT) with that functional's energy. ν is 2 THz, the frequency in a sine-shaped well of the limiting hop's r²SCAN height, length and mass. That leaves out the entropy and the number of equivalent hops, which can add two or more decades, and an error of 0.1 eV is 0.75 decades at 400 °C.", "one pair's passages over the highest saddle": {"100 °C": {"r²SCAN": -6.7, "PBEsol": -5.8, "RPBE": -4.5, "optB86b-vdW": -4.7}, "400 °C": {"r²SCAN": 1.8, "PBEsol": 2.3, "RPBE": 3.0, "optB86b-vdW": 2.9}, "800 °C": {"r²SCAN": 5.7, "PBEsol": 6.0, "RPBE": 6.5, "optB86b-vdW": 6.4}}}, "the lowest form, in r²SCAN": {"form": "The guest is on a site of Al, 0.07 Å from its centre. Empty site: Al (2.9 Å from the guest).", "guest's nearest atoms' distances, Å": {"V": [2.68, 2.68, 2.7, 2.7, 2.75, 2.75], "Al": [2.76, 2.77, 2.8, 2.8, 2.83]}, "guest's moment, μB": 0.0, "relaxation volume, Å³": -2.2, "atoms around the guest (x y z from it, Å)": "V -1.38 0.77 -2.16; V -1.38 0.77 2.16; V 1.47 0.75 -2.14; V 1.47 0.75 2.14; V 0.05 -1.69 2.17; V 0.05 -1.69 -2.17; Al -1.35 2.40 0.00; Al 1.49 2.34 0.00; Al 1.52 -2.35 0.00; Al -2.80 -0.07 0.00; Al -1.35 -2.48 0.00"}, "the highest saddle, in r²SCAN": {"on a hop in which": "the guest moves 2.99 Å", "guest's nearest atoms' distances, Å": {"V": [2.4, 2.41, 2.94, 2.94, 2.96, 2.96], "Al": [2.47, 2.63]}, "guest's moment, μB": 0.0, "relaxation volume, Å³": -1.4, "atoms around the guest (x y z from it, Å)": "V 0.00 1.06 -2.16; V 0.00 1.05 2.17; Al 0.00 -2.47 0.01; Al -0.01 2.63 0.01; V 1.41 -1.45 -2.14; V -1.41 -1.45 -2.14; V 1.41 -1.45 2.16; V -1.41 -1.45 2.15; C 0.00 -0.61 -3.29; C 0.00 -0.62 3.31"}, "path": {"about": "Energies here are r²SCAN's with the quicker settings, over form A, which is the lowest with the final ones. These hops can be repeated without end, and each round advances the guest by 2.5 Å along [2 1 0] on average.", "forms": {"A": {"energy, eV": 0.0, "form": "The guest is on a site of Al, 0.07 Å from its centre. Empty site: Al (2.9 Å from the guest)."}}, "hops": [{"from": "A", "to": "A", "in which": "the guest moves 2.99 Å", "top, eV": 1.39}, {"from": "A", "to": "A", "in which": "an atom of Al moves 2.7 Å", "top, eV": 0.76}, {"from": "A", "to": "A", "in which": "an atom of Al moves 2.5 Å", "top, eV": 0.45}]}, "run_times": ["r²SCAN relaxation of the perfect supercell, in our DFT code (128 atoms): 65 s on 16 vCPUs (AMD EPYC).", "r²SCAN single points at the full cutoff, on the fine mesh with a search for lower electronic states, and on the coarse mesh, in our DFT code, 6 runs (127 to 128 atoms): 41 to 67 s each on one H100.", "single points in PBEsol, RPBE, optB86b-vdW, in our DFT code, 4 runs (127 to 128 atoms): 12 to 24 s each on one H100.", "relaxations of a reference crystal or molecule in each functional, in our DFT code, 10 runs (1 to 8 atoms): 5 to 66 s each on 8 vCPUs (AMD EPYC, AMD EPYC 9755).", "a search for forms and paths with the learned potential PET-OMat-S 1.0, which only proposes structures (127 atoms): 326 s on 8 vCPUs (Intel Xeon).", "a stretch of the search for the lowest path, which is many r²SCAN relaxations and elastic bands, in our DFT code (127 atoms): 133 s on one H100.", "a search for single sites' forms with the learned potential PET-OMat-S 1.0, which only proposes structures, 2 runs (127 to 128 atoms): 66 to 288 s each on 4 vCPUs (AMD EPYC).", "r²SCAN relaxations of one site, in our DFT code, 2 runs (127 to 128 atoms): 174 to 258 s each on 8 vCPUs (AMD EPYC, AMD EPYC 9755)."]}